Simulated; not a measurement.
{"formula": "KYP4O12", "space_group": "P2_1", "property": "second-order optical susceptibility", "method": {"name": "r²SCAN perturbation theory to third order, for the electrons at low frequency with the ions held", "program": "The DFT code, with our own scripts for the figures over directions", "known_error": "In our tests on 17 crystals with gaps over 1.5 eV in r²SCAN, a main entry was typically 15% from the one measured with infrared light and at worst 3 times it, in NaNO₂, and small entries were far rougher."}, "notes": ["The response has local fields but no excitons, and keeps r²SCAN's own gap, which is about 6.3 eV on its k-mesh, though a mesh can miss the band edges.", "d is half of χ⁽²⁾, in Voigt's notation with x along a, y along b and z normal to both. Symmetry, and Kleinman's at low frequency, gives the entries that aren't listed, and all change sign in the inverted crystal.", "A powder's d is Kurtz and Perry's root mean square over orientations, which ignores phase matching. The largest d is a size, without its sign.", "Miller's ratio is the powder's d over the cube of the mean linear susceptibility.", "The remaining notes are on the crystal's structure and ground state.", "The gap in r²SCAN is typically 20 to 30% too narrow, by our tests."], "structure": {"cell": {"a": 7.238, "b": 8.316, "c": 7.862, "beta": 91.64}, "sites": [["K", "2a", 0.233, -0.0131, 0.2804], ["Y", "2a", 0.2628, 0.3018, 0.7572], ["P", "2a", 0.0635, 0.9264, 0.905], ["P", "2a", 0.115, 0.5541, 0.401], ["P", "2a", 0.4014, 0.719, 0.9029], ["P", "2a", 0.4973, 0.4526, 0.3802], ["O", "2a", 0.0252, 0.709, 0.3532], ["O", "2a", 0.0355, 0.4136, 0.2793], ["O", "2a", 0.0751, 0.3984, 0.9618], ["O", "2a", 0.1103, 0.4977, 0.58], ["O", "2a", 0.18, 0.0725, 0.9281], ["O", "2a", 0.1889, 0.7692, 0.8913], ["O", "2a", 0.3235, 0.5659, 0.3421], ["O", "2a", 0.3337, 0.0548, 0.6151], ["O", "2a", 0.4137, 0.5563, 0.8265], ["O", "2a", 0.4648, 0.352, 0.5334], ["O", "2a", 0.4752, 0.7479, 0.0791], ["O", "2a", 0.4899, 0.3438, 0.2137]], "relaxed_in": "r²SCAN", "starting_structure": "a measured one from the Crystallography Open Database"}, "values": {"powder_d_pm_per_V": 0.2, "largest_d_with_pump_and_harmonic_polarised_alike_pm_per_V": 0.3, "light_polarised_for_that_d": "at θ = 39° from z and φ = 127° from x", "d_pm_per_V": {"d22": -0.27, "d23": 0.25, "d16": 0.1, "d14": -0.09}, "refractive_indices_for_light_polarised": {"along b": 1.596, "at θ = 46° from z and φ = 0° from x": 1.61, "at θ = 44° from z and φ = 180° from x": 1.615}, "miller_ratio_pm_per_V": 0.051}, "ground_state": {"method": "r²SCAN", "program": "dft", "energy_above_hull_meV_per_atom": 0, "magnetic_order": "none"}, "run_times": {"this_property": ["r²SCAN DFPT Raman tensors and χ⁽²⁾ with their ground state (36 atoms, 12 k-points, 3×3×3 k-mesh for the density and further k-points of its own for the field's response): 61 s on 16 vCPUs (AMD EPYC)."]}}